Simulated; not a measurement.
{"formula": "Y2AsO", "space_group": "R-3m", "property": "relaxed structure and formation energy", "method": {"name": "r²SCAN", "program": "dft", "known_error": "On compounds other than oxides and halides in our tests, it missed measured formation enthalpies by 0.06 eV per atom and volumes by 1.6% on average. Its competing phases and elements may have used any of our builds. Put on one zero, their energies agreed within 0.13 meV per atom in nine of ten, but about one magnetic run in fifty ended in another state."}, "notes": ["The hull is built from a list of measured and predicted phases of these elements, in the same method. Most of those were relaxed by a learned potential and then loosely by DFT, which in a few left the potential's cell as it was.", "In our tests the cohesive energies of 22 transition metals missed by 0.4 eV per atom on average, and a compound carries its elements' errors in proportion.", "The states at the Fermi level are averaged over about 0.1 eV.", "The formation energy is relative to hcp Y (ferromagnetic in r²SCAN, unlike the real metal; the moments lower that metal by about 40 meV per Y atom), black As (not its usual form) and O₂ molecules."], "values": {"formation_energy_eV_per_atom": -2.242, "energy_above_hull_meV_per_atom": 279, "cohesive_energy_eV_per_atom": 5.73, "band_gap_eV": 0.0, "states_at_fermi_level_per_eV_per_atom": 0.36, "unenhanced_sommerfeld_coefficient_mJ_per_K2_per_mol_of_atoms": 0.84, "density_g_per_cm3": 5.9, "volume_Å3_per_atom": 18.89, "magnetic_order": "none", "dimensions_of_bonding": 3, "is_polar": false, "nearest_neighbours_Å": {"Y–O": 2.55, "Y–As": 2.78}, "neighbours": {"Y": "3 O at 2.55 Å, 3 As at 2.78 Å and 3 Y at 3.43 Å [YO₃As₃ octahedron, angles 86 to 96°]", "As": "6 Y at 2.78 Å", "O": "6 Y at 2.55 Å"}, "lowest_mixture_of_other_formulas": [{"formula": "YAs", "space_group": "Fm-3m", "share_of_atoms": 0.5, "formation_energy_eV_per_atom": -1.816, "structure_is_from": "the Materials Project"}, {"formula": "Y2O3", "space_group": "Ia-3", "share_of_atoms": 0.417, "formation_energy_eV_per_atom": -3.871, "structure_is_from": "the Materials Project"}, {"formula": "Y", "share_of_atoms": 0.083}], "energy_above_that_mixture_meV_per_atom": 279}, "structure": {"cell": {"a": 3.783, "c": 18.292}, "sites": [["Y", "6c", 0, 0, 0.239], ["As", "3a", 0, 0, 0], ["O", "3b", 0, 0, 0.5]], "relaxed_in": "r²SCAN", "before_relaxation": {"source": "a guess, made by putting other elements into a known structure and scaling its cell", "space_group": "R-3m", "cell": {"a": 3.765, "c": 18.29}, "sites": [["Y", "6c", 0, 0, 0.2497], ["As", "3a", 0, 0, 0], ["O", "3b", 0, 0, 0.5]]}}, "notes_on_the_results": {"notes": ["DFT reaches this structure both by itself and after a learned potential has taken the relaxation's first steps. No distortion of lower symmetry was looked for, except any that an order of spins or orbitals brings, so the crystal may be unstable against one.", "Through its 3 As and 3 O, Y shares edges with 12 Y, and corners with 6 Y (Y–O/As–Y 180°).", "Another structure of this formula, one from Alexandria in space group Pmmn, lies 237 meV per atom below the crystal. That structure has a formation energy of −2.478 eV per atom and 21.0 Å³ per atom, and is listed with 8 atoms in its primitive cell. On its own mesh of k-points, that structure's gap is zero in r²SCAN (a full calculation may find another magnetic order, and a gap that differs by about 1 eV).", "No lower state came from starting with parallel spins. The first, coarse run had moments, which died in the relaxation."]}, "run_times": {"relaxation_and_ground_state": ["The learned potential PET-MAD, first guess at the structure, which DFT may not use (4 atoms): 12 s on 4 vCPUs (Intel Xeon).", "r²SCAN single point, 5 runs (4 atoms): from 4 s (108 k-points, spin-polarised) to 8 s (500 k-points, spin-polarised, light settings) on 4 vCPUs (AMD EPYC), summing to 27 s.", "r²SCAN relaxation, 3 runs (4 atoms): from 8 s (196 k-points, 5 steps) to 16 s (500 k-points, spin-polarised, 6 steps) on 4 vCPUs (AMD EPYC), summing to 35 s.", "r²SCAN relaxation (4 atoms, 2,916 k-points, 5 steps): 11 s on 16 vCPUs (AMD EPYC).", "r²SCAN single point with band energies (4 atoms, 784 k-points, bands at 300 k-points): 9 s on 4 vCPUs (AMD EPYC).", "Together these used 8.5 vCPU-minutes."]}}